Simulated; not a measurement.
{"formula": "Sr2(HF)2(HF2)2(PF6)F", "space_group": "P4_122", "property": "orbital make-up of the electronic states", "method": {"name": "r²SCAN, with Löwdin's projections of the states", "program": "our DFT code", "known_error": "In our tests on 61 crystals, our DFT code and VASP agreed within 0.05 eV on a centre and 1 point on a share nine times in ten, but another choice of orbitals often changes a share by 10 to 60% of itself, and typically moves a centre by 0.1 eV, or by 0.3 for an early metal's d and 0.7 for a metal's p."}, "notes": ["Our DFT code projects the states on free atoms' orbitals, made orthogonal by Löwdin's method, and our own script averages over energy, so counts and shares are approximate.", "A shell's centre is the mean energy of the middle 80% of its filled states, over all its element's atoms, and its marks are the means around their 10% and 90% points. Its count includes its share of the bonds, so a formally empty shell has one too.", "What a shell has below the lowest energy that is counted, as in the 2s bands of N, O and F, is left out, so its count can be short.", "Energies are from the valence-band top, and states are counted down to −12 eV. A shell may have gaps between its marks, so its centre is a mean and needn't be a level. Weight in a distant band can pull a mark far out, and the centre too.", "The shares of the highest filled and the lowest empty state are means over any states that are degenerate with them. Those within 0.3 eV can differ, since a flatter band nearby can outweigh that state.", "The empty d shell of Sr is projected on for the shares, and not for the counts.", "The d shell of Sr is wide enough to take in part of the neighbours' states, so its weight in the filled states can be too high.", "The remaining notes are on the crystal's structure and ground state.", "The gap of a halide in r²SCAN is typically 25 to 35% too narrow, by our tests."], "caution": "Some of these results are doubtful; see the notes after them.", "values": {"filled_shells": {"P 3p": {"electrons_per_atom": 0.8, "centre_eV": -5.5, "lower_mark_eV": -5.6, "upper_mark_eV": -5.0}, "H 1s": {"electrons_per_atom": 0.3, "centre_eV": -4.74, "lower_mark_eV": -5.0, "upper_mark_eV": -4.5}, "F 2p": {"electrons_per_atom": 5.6, "centre_eV": -1.59, "lower_mark_eV": -4.9, "upper_mark_eV": -0.2}}, "shares_within_0.3_eV_of_the_valence_band_top_percent": {"F 2p": 99, "the rest": 1}, "shares_within_0.3_eV_of_the_conduction_band_bottom_percent": {"H 1s": 7, "F 2p": 6, "Sr 4d": 5, "the rest": 82}, "shares_of_the_highest_filled_state_percent": {"F 2p": 99, "the rest": 1}, "shares_of_the_lowest_empty_state_percent": {"H 1s": 7, "F 2p": 5, "Sr 4d": 4, "the rest": 85}}, "structure": {"cell": {"a": 7.371, "c": 17.915}, "sites": [["Sr", "8d", 0.2574, 0.2613, 0.041], ["P", "4a", 0, 0.7711, 0], ["H", "8d", 0.1115, 0.3613, 0.8734], ["H", "8d", 0.3848, 0.4662, 0.1933], ["F", "4b", 0.5, 0.487, 0], ["F", "8d", 0.0508, 0.2276, 0.5878], ["F", "8d", 0.0635, 0.2894, 0.9274], ["F", "8d", 0.0722, 0.1508, 0.2645], ["F", "8d", 0.1508, 0.3826, 0.4849], ["F", "8d", 0.1602, 0.4313, 0.8223], ["F", "8d", 0.2937, 0.4435, 0.1543]], "relaxed_in": "r²SCAN", "starting_structure": "a measured one from the Crystallography Open Database"}, "ground_state": {"method": "r²SCAN", "program": "our DFT code", "energy_above_hull_meV_per_atom": 0, "magnetic_order": "none"}, "notes_on_the_results": {"notes": ["The rest of the states lies in shells that aren't named, such as most elements' outer s, or in no orbital, as between the atoms. At the conduction-band bottom it is so large that the named shells are a poor description. Most metals' empty p shells aren't projected on, so their neighbours' counts and shares take in part of that weight."]}, "run_times": {"this_property": ["Our DFT code, r²SCAN single point with density of states, 2 runs (80 atoms, 48 k-points, 256-point k-mesh for the density of states): 4.4 to 5.4 min each on 16 vCPUs (AMD EPYC).", "Of these, the runs added for the analysis of the shells (methods run: r²SCAN) used 86 vCPU-minutes.", "Of these, the runs added for the analysis of the band edges (methods run: r²SCAN) used 70 vCPU-minutes.", "A calculation may also rest on runs that weren't added for it."]}}